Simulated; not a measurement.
{"formula": "Rb3Ge2H4", "space_group": "C2/c", "property": "relaxed structure and formation energy", "method": {"name": "r²SCAN+rVV10", "program": "dft"}, "notes": ["The formation energy leaves out zero-point energy, which matters with so much hydrogen.", "A label such as Rb1 counts that element's sites, in the structure's order.", "The formation energy is relative to bcc Rb, diamond Ge and H₂ molecules.", "Our list of phases has no other structure of this formula, so none was compared."], "caution": "Some of these results are doubtful; see the notes after them.", "values": {"formation_energy_eV_per_atom": -0.149, "energy_above_hull_meV_per_atom": 88, "cohesive_energy_eV_per_atom": 2.37, "band_gap_eV": 0.0, "states_at_fermi_level_per_eV_per_atom": 0.05, "unenhanced_sommerfeld_coefficient_mJ_per_K2_per_mol_of_atoms": 0.11, "density_g_per_cm3": 2.61, "volume_Å3_per_atom": 28.72, "magnetic_order": "antiferromagnetic", "kind_of_order_is_decided_in_this_method": true, "net_moment_μB_per_formula_unit": 0.0, "dimensions_of_bonding": 3, "is_polar": false, "nearest_neighbours_Å": {"Ge–H": 1.61, "Rb–H": 2.78}, "neighbours": {"Rb1": "2 H at 2.78 Å (79° apart)", "Rb2": "5 H at 2.86 to 3.25 Å", "Ge": "2 H at 1.61 and 1.62 Å (91° apart) and 1 Ge at 2.58 Å", "H1": "1 Ge at 1.62 Å and 3 Rb (1 at 2.86, 1 at 2.89 and 1 at 3.25 Å)", "H2": "1 Ge at 1.61 Å and 3 Rb (1 at 2.78, 1 at 2.96 and 1 at 3.11 Å)"}, "shortest_distances_of_other_pairs_Å": {"Rb–Ge": 3.58}, "lowest_mixture_of_other_formulas": [{"formula": "RbGeH3", "space_group": "Pnma", "share_of_atoms": 0.556, "formation_energy_eV_per_atom": -0.201, "structure_is_by_analogy": true}, {"formula": "RbGe", "space_group": "P-43n", "share_of_atoms": 0.222, "formation_energy_eV_per_atom": -0.284, "structure_is_from": "the Materials Project"}, {"formula": "RbH", "space_group": "Fm-3m", "share_of_atoms": 0.222, "formation_energy_eV_per_atom": -0.279, "structure_is_from": "the Materials Project"}], "energy_above_that_mixture_meV_per_atom": 88}, "structure": {"cell": {"a": 12.781, "b": 9.054, "c": 9.296, "beta": 106.01}, "sites": [["Rb", "4e", 0, 0.0868, 0.25], ["Rb", "8f", 0.163, 0.4371, 0.6692], ["Ge", "8f", 0.1535, 0.1981, 0.9826], ["H", "8f", 0.0944, 0.354, 0.9261], ["H", "8f", 0.1432, 0.1505, 0.8125]], "relaxed_in": "r²SCAN+rVV10", "before_relaxation": {"source": "a calculated one from the Alexandria database", "space_group": "C2/c", "cell": {"a": 13.329, "b": 9.089, "c": 9.29, "beta": 102.56}, "sites": [["Rb", "4e", 0, 0.0739, 0.25], ["Rb", "8f", 0.1619, 0.4342, 0.6676], ["Ge", "8f", 0.159, 0.191, 0.9875], ["H", "8f", 0.0986, 0.3441, 0.9314], ["H", "8f", 0.1559, 0.1431, 0.8169]]}}, "notes_on_the_results": {"notes": ["DFT reaches this structure both by itself and after a learned potential has taken the relaxation's first steps. No distortion of lower symmetry was looked for, except any that an order of spins or orbitals brings, so the crystal may be unstable against one.", "The hull is built from a list of measured and predicted phases of these elements, in the same method. Most of those were relaxed by a learned potential and then loosely by DFT, which in a few left the potential's cell as it was. Unlike the crystal, the competing phases and elements weren't searched for opposed orders of spins that no one atom holds, which could lower some of them.", "The states at the Fermi level are averaged over about 0.1 eV. Its bands overlap so little that this average may be what gives it most of them, so they and the Sommerfeld coefficient are only rough.", "Each spin is spread over several atoms or lies between them. The spin density's absolute value adds up to 0.71 μB per formula unit, and the moments within atomic spheres, without their signs, to 0.03. The state that counts as parallel spins has a net moment of 0.79 μB per formula unit. DFT often gives a metal weak moments that the real one lacks, so this one's may not be real.", "Any gap is under 0.05 eV, as the valence and conduction bands touch or nearly do. They are at most 0.04 eV apart.", "Its bands, in r²SCAN+rVV10, touch or overlap only slightly, and that functional can close a real gap."], "on_the_method": {"known_error": "On compounds with a large volume per atom in our tests, it missed measured formation enthalpies by 0.06 eV per atom and volumes by 1.7% on average. Its competing phases and elements may have used any of our builds. Put on one zero, their energies agreed within 0.13 meV per atom in nine of ten, but about one magnetic run in fifty ended in another state."}}, "run_times": {"relaxation_and_ground_state": ["The learned potential PET-MAD, first guess at the structure, which DFT may not use (18 atoms): 19 s on 4 vCPUs (AMD EPYC).", "r²SCAN+rVV10 single point, 15 runs: from 7 s (18 atoms, 18 k-points, spin-polarised) to 1.7 min (18 atoms, 75 k-points, spin-polarised, light settings) on 16 vCPUs (Intel Xeon), summing to 7.2 min.", "r²SCAN+rVV10 relaxation, 4 runs (18 atoms): from 7 s (30 k-points, spin-polarised, 2 steps) to 56 s (72 k-points, spin-polarised, 7 steps) on 16 vCPUs (Intel Xeon), summing to 1.9 min.", "r²SCAN+rVV10 single point, 20 runs (spin-polarised): from 18 s (18 atoms, 30 k-points, light settings) to 4.3 min (36 atoms, 18 k-points, light settings) on 4 vCPUs (Intel Xeon), summing to 29 min.", "r²SCAN+rVV10 single point, 2 runs (18 atoms, 192 k-points, spin-polarised): 95 s to 2.2 min each on 16 vCPUs (Intel Xeon).", "r²SCAN+rVV10 single point with band energies, 2 runs (18 atoms, 192 k-points, spin-polarised): 1.8 min (bands at 236 k-points) and 2.4 min (bands at 74 k-points) on 16 vCPUs (Intel Xeon).", "Together these used 6.5 vCPU-hours."]}}